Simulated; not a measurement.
{"formula": "YPS4", "space_group": "P-1", "property": "effective masses", "method": {"name": "r²SCAN+rVV10 without spin–orbit coupling or phonons, as the bare bands' conductivity masses, averaged over each edge's carriers at 300 K", "program": "The DFT code and BoltzTraP2 26.3.1", "known_error": "In our tests against HSE06 with spin–orbit coupling, r²SCAN's mean masses were 8% off for the electrons of 12 semiconductors and 13% off for the holes of nine, which were mostly too light."}, "notes": ["A carrier's mass is the harmonic mean over directions.", "The distance to the next band is the least at one k-point, among the states within 0.1 eV of the edge.", "Coordinates of k are in the reciprocal axes of the conventional cell.", "The remaining notes are on the crystal's structure and ground state.", "The gap in r²SCAN+rVV10 is typically 20 to 30% too narrow, by our tests."], "caution": "The crystal's structure or ground state is in some doubt; see the notes after the results.", "values": {"electron_mass_mₑ": 1.0, "electron_masses_by_direction_mₑ": {"at 26° from a": 0.65, "at 21° from the normal to the ac plane": 0.91, "at 20° from c": 3.7}, "electron_mass_within_layers_mₑ": 0.8, "electron_density_of_states_mass_mₑ": 1.8, "effective_density_of_conduction_states_at_300_K_per_cm3": 6.1e+19, "conduction_bottom_at": "near k = (0.08, 0, 0.28)", "distance_to_the_next_conduction_band_eV": 0.43, "hole_mass_mₑ": 2.0, "hole_masses_by_direction_mₑ": {"at 11° from the normal to the ac plane": 1.4, "at 15° from c": 2.0, "at 18° from a": 3.4}, "hole_mass_within_layers_mₑ": 1.9, "hole_density_of_states_mass_mₑ": 2.9, "effective_density_of_valence_states_at_300_K_per_cm3": 1.2e+20, "valence_top_at": "near k = (−0.42, 0.04, 0.17)", "distance_to_the_next_valence_band_eV": 0.05}, "structure": {"cell": {"a": 6.401, "b": 6.51, "c": 6.852, "alpha": 86.93, "beta": 87.51, "gamma": 84.22}, "sites": [["Y", "2i", 0.2093, 0.2118, 0.0658], ["P", "2i", 0.302, 0.7589, 0.7957], ["S", "2i", 0.0951, 0.0162, 0.7389], ["S", "2i", 0.1168, 0.523, 0.7635], ["S", "2i", 0.3796, 0.7694, 0.085], ["S", "2i", 0.4403, 0.2582, 0.3804]], "relaxed_in": "r²SCAN+rVV10", "starting_structure": "a calculated one from the Alexandria database"}, "ground_state": {"method": "r²SCAN+rVV10", "program": "dft", "energy_above_hull_meV_per_atom": 15, "magnetic_order": "none"}, "notes_on_the_results": {"notes": ["The remaining notes are on the crystal's structure and ground state.", "The crystal lies 15 meV per atom above another structure of this formula, a measured one (COD 1536859) in space group I4_1/acd."]}, "run_times": {"this_property": ["r²SCAN+rVV10 single point with band energies, 5 runs (12 atoms, 36 k-points): from 8 s (bands at 98 k-points) to 17 s (bands at 320 k-points) on 16 vCPUs (AMD EPYC), summing to 54 s.", "r²SCAN+rVV10 single point with band energies (12 atoms, 36 k-points, bands at 2 k-points): 8 s on 4 vCPUs (AMD EPYC).", "BoltzTraP2, band interpolation and Boltzmann transport (12 atoms, 5 bands, 593 irreducible k-points): 7 s on 4 vCPUs (AMD EPYC).", "Together these used 15 vCPU-minutes."]}}